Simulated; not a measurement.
{"formula": "YScNiZn", "space_group": "F-43m", "property": "plasma frequency and Fermi velocity", "method": {"name": "r²SCAN", "program": "The DFT code and BoltzTraP2 26.3.1", "known_error": "In our tests on 28 metals, its plasma frequencies missed the measured ones by 13% in the median and were mostly too high, most of all in the magnets Fe and FeSn, at 1.7 and 2.6 times the measured."}, "notes": ["BoltzTraP2 interpolated the bands from 220 irreducible k-points. The sums over the Fermi surface are at 300 K, without spin–orbit coupling. The plasma frequency is Drude's, unscreened. All electrons are taken to have one mean free path λ, which isn't calculated. Correlations that make electrons heavier are left out."], "values": {"plasma_frequency_eV": 4.31, "rms_fermi_velocity_1e5_m_per_s": 4.82, "resistivity_times_mean_free_path_1e-16_ohm_m2": 13.2}, "structure": {"cell": {"a": 6.714}, "sites": [["Y", "4a", 0, 0, 0], ["Sc", "4b", 0.5, 0.5, 0.5], ["Ni", "4c", 0.25, 0.25, 0.25], ["Zn", "4d", 0.75, 0.75, 0.75]], "relaxed_in": "r²SCAN", "starting_structure": "a calculated one from the Alexandria database"}, "ground_state": {"method": "r²SCAN", "program": "dft", "energy_above_hull_meV_per_atom": 84, "magnetic_order": "none"}, "notes_on_the_results": {"notes": ["On their own k-mesh, these sums have 0.58 states per eV and atom at the Fermi level."]}, "run_times": {"this_property": ["r²SCAN single point with band energies, 5 runs (4 atoms, 9×9×9 k-mesh): from 9 s (bands at 45 k-points) to 19 s (bands at 320 k-points) on 4 vCPUs (AMD EPYC), summing to 69 s.", "BoltzTraP2, band interpolation and Boltzmann transport, 3 runs (4 atoms, 3 bands): from 5 s (45 irreducible k-points) to 6 s (220 irreducible k-points) on 4 vCPUs (AMD EPYC), summing to 16 s.", "Together these used 5.7 vCPU-minutes."]}}